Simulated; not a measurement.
{"formula": "Zr7Co2Pt2", "space_group": "Imm2", "property": "Bader charges", "method": {"name": "r²SCAN, with Bader's analysis of the density", "program": "our DFT code", "known_error": "In our tests on over 100 crystals, our DFT code's and VASP's mean charges of an element differed by 0.01 e in the median, and by about 0.3 e at most, in perchlorates, where our DFT code's match a calculation with all the electrons."}, "notes": ["Sites are numbered by element in the order of the structure's list, and are given only where an element's atoms differ by 0.05 e or more.", "A Bader charge is not an oxidation state: in a salt it's usually smaller, and in an alloy it also counts how the atoms share the space.", "Our own script averages the atoms' charges, and gives any maximum of the density on a bond between two like atoms of a non-metal or metalloid to those atoms.", "Electrons between the atoms, as in an electride, count as an atom's unless the density has a maximum there.", "The values leave out spin–orbit coupling.", "The remaining notes are on the crystal's structure and ground state.", "r²SCAN puts the magnetic metals Cr, Fe and Co too low in energy beside many of their compounds, so one that has been made can seem unstable, most of all where that element is among its competing phases."], "values": {"mean_charges_e": {"Zr": 1.21, "Co": -2.11, "Pt": -2.13}, "charges_of_unlike_sites_e": {"Zr1": 1.01, "Zr2": 1.42, "Zr3": 1.06, "Zr4": 1.26, "Pt1": -2.08, "Pt2": -2.18}, "mean_basin_volumes_Å3": {"Zr": 16.6, "Co": 22.3, "Pt": 27.8}}, "structure": {"cell": {"a": 3.378, "b": 13.994, "c": 9.147}, "sites": [["Zr", "2a", 0, 0, 0], ["Zr", "4d", 0, 0.124, 0.3983], ["Zr", "4d", 0, 0.3085, 0.6143], ["Zr", "4d", 0, 0.3705, 0.262], ["Co", "4d", 0, 0.2317, 0.9212], ["Pt", "2a", 0, 0, 0.6374], ["Pt", "2b", 0, 0.5, 0.7426]], "relaxed_in": "r²SCAN", "starting_structure": "a calculated one from the Alexandria database"}, "ground_state": {"method": "r²SCAN", "program": "our DFT code", "energy_above_hull_meV_per_atom": 98, "magnetic_order": "none"}, "run_times": {"this_property": ["Our DFT code, r²SCAN single point with Bader charges (11 atoms, 432 k-points): 2.8 min on 4 vCPUs (Intel Xeon)."]}}